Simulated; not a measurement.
{"formula": "Mg5MnO6", "space_group": "C2/m", "property": "magnetic ground state among collinear orders", "method": {"name": "r²SCAN+U (U = 1.7 eV on Mn)", "program": "dft", "known_error": "On oxides and halides with a U in our tests, it told rightly whether a magnet has a net moment or is an antiferromagnet in 158 of 184, missed measured ordered moments by 0.3 μB on average, and gave an order to 10 of 11 that really have none. Its competing phases and elements may have used one too. Put on one zero, their energies agreed within 0.13 meV per atom in nine of ten, but about one magnetic run in fifty ended in another state."}, "notes": ["The moments are spins alone, and a site's is that within a sphere whose radius is about 0.4 of its atom's shortest bond.", "A label such as O1 counts that element's sites, in the structure's order.", "In our tests on oxides of divalent Mn or Ni, the gap in r²SCAN with a U was mostly too narrow, by up to 1.8 eV."], "caution": "Some of these results are doubtful; see the notes after them.", "values": {"magnetic_order": "antiferromagnetic", "kind_of_order_is_decided_in_this_method": true, "net_moment_μB_per_formula_unit": 0.0, "site_moments_μB": {"Mn": [4.22, -4.22], "O1": [0.04, -0.04], "O2": [0.04, -0.04]}, "list_of_orders": [{"order": "the ground state's order (spins opposed in 1/4 of the Mn–Mn pairs at 5.21 Å and all at 6.01 Å)", "energy_meV_per_magnetic_atom": -1.0}, {"order": "spins opposed in half of the Mn–Mn pairs at 5.21 Å and all at 6.01 Å", "energy_meV_per_magnetic_atom": -0.7}, {"order": "spins opposed in 3/4 of the Mn–Mn pairs at 5.21 Å and all at 6.01 Å", "energy_meV_per_magnetic_atom": -0.4}, {"order": "spins opposed in half of the Mn–Mn pairs at 5.21 Å and none at 6.01 Å", "energy_meV_per_magnetic_atom": -0.2}, {"order": "parallel spins", "energy_meV_per_magnetic_atom": 0}]}, "structure": {"cell": {"a": 5.209, "b": 9.019, "c": 5.207, "beta": 109.53}, "sites": [["Mg", "2a", 0, 0, 0], ["Mg", "4g", 0, 0.3334, 0], ["Mg", "4h", 0, 0.167, 0.5], ["Mn", "2d", 0, 0.5, 0.5], ["O", "4i", 0.2433, 0, 0.7576], ["O", "8j", 0.244, 0.1712, 0.2464]], "relaxed_in": "r²SCAN+U (U = 1.7 eV on Mn)", "starting_structure": "a calculated one from the Alexandria database"}, "ground_state": {"method": "r²SCAN+U", "program": "dft", "energy_above_hull_meV_per_atom": 16}, "notes_on_the_results": {"notes": ["By their coarse meshes of k-points, the list's energies can be several meV off.", "Spins are opposed in 1/4 of the Mn–Mn pairs at 5.21 Å and in all at 6.01 Å. The spins form alternating (001) layers, 4.9 Å apart.", "This is the lowest state found from six collinear starts. The list's distances and energies, per Mn, are from rougher runs with fewer k-points, on the structure relaxed from parallel spins. With the full k-points, and relaxed only where that promised a gain, this state lies 1.0 meV per Mn below parallel spins. Relaxing this order promised next to no gain, so its structure is the one to which the parallel start relaxed. The list leaves out further states, from +0.1 up."]}}